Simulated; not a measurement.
{"material": "amorphous Hf₆₃Sc₃₂La₅ oxide", "family": "amorphous high-κ oxides", "design": {"base": "Hf", "second": "Sc", "second_percent": 32, "third": "La", "third_percent": 5, "fourth": null, "fourth_percent": 0, "nitrogen": 0}, "nominal_atomic_percent": {"Hf": 22.38, "La": 1.78, "O": 64.48, "Sc": 11.37}, "method": "One cell of this glass, which learned potentials quenched from the melt and DFT then relaxed. One cell's values scatter about the glass's. Springs kept the hot anions from pairing. So fast a quench leaves more disorder than a real glass has, and the composition may really crystallise or unmix. VASP then calculated the cells in r²SCAN+rVV10 at one k-point, without spin. A cell counts as relaxed if no force is over 0.15 eV/Å. A learned potential proposes how the ions follow a strain or a field, and directions in which it slides are pinned. That can leave one cell's modulus a fifth too high. The moduli are Voigt's averages, an upper bound. Neighbours are counted within 1.32 times the cation's usual distance to its three nearest anions, and their means are over the cations. The mean bond length averages each kind of bond's median. The formation energy is from the elements' crystals and molecules, whose runs had their own cutoff and k-meshes, with no correction. The electrons' responses are plain r²SCAN's. The spectrum is of independent electrons on a finer mesh, with the empty bands raised by HSE06's shift. Tauc's line is fitted where α is 30,000 to 200,000 per cm, and no gap is given where it ends well below the cells' lowest transitions. The index is at 633 nm, from ε∞ in a finite field, with that spectrum's dispersion.", "check_against_measurements": {"summary": "Against measurements on dense films and bulk glasses of oxides and oxynitrides, this method's mean error, and its root-mean-square error in a change, were: density 1% low and 5% (45 cases); Young's modulus 18% low and 21% (29 cases); index 1% high and 3% (34 cases); dielectric constant κ 3% low and 37% (76 cases); Tauc gap 13% low and 23% (31 cases, and 1 with no value). Over amorphous materials of all sorts, they were 1% high and 2% for 50 bond lengths, and 1% high and 13% for 53 coordination numbers. No formation energy or thermal conductivity was compared.", "properties": {"density": {"bar": "met", "least_change_taken_as_resolved": "12%"}, "Young's modulus": {"bar": "missed, with an error in a change of 21% (23% among films), against a bar of 11% and 64% for predicting no change", "least_change_taken_as_resolved": "26%"}, "refractive index": {"bar": "missed, with an error in a change of 4.1% among films, against a bar of 3.5% and 19% for predicting no change", "least_change_taken_as_resolved": "7%"}, "dielectric constant κ": {"bar": "missed, with an error in a change of 37% (45% among films), against a bar of 15% and 90% for predicting no change", "least_change_taken_as_resolved": "57%"}, "Tauc gap": {"bar": "missed, with an error in a change of 23%, against a bar of 9% and 39% for predicting no change", "least_change_taken_as_resolved": "26%"}, "mean bond length": {"bar": "missed, with an error in a change of 2.7% among films, against a bar of 2% and 22% for predicting no change", "least_change_taken_as_resolved": "4%"}, "mean coordination number": {"bar": "missed, with an error in a change of 13% (15% among films), against a bar of 10% and 69% for predicting no change", "least_change_taken_as_resolved": "17%"}}}, "atoms_in_the_cell": {"Hf": 22, "La": 2, "O": 65, "Sc": 12}, "density_g_per_cm3": 7.548, "mean_coordination": 6.111, "mean_bond_length_angstrom": 2.135, "formation_energy_ev_per_atom": -3.76, "static_dielectric_constant": 19.919, "refractive_index": 2.08, "tauc_gap_ev": 5.586, "electronic_dielectric_constant": 4.199, "hse06_gap_between_levels_at_gamma_ev": 5.523, "failures": ["It gave no elastic constants. They came out unstable, which this method's noise can cause."], "structure_from_the_learned_potential": {"cubic_cell_side_angstrom": 10.84, "positions_angstrom": {"Hf": [[3.048, 1.869, 9.569], [2.811, 10.511, 6.774], [0.542, 3.014, 2.465], [10.323, 8.235, 6.303], [6.913, 9.68, 6.513], [1.805, 6.256, 7.553], [5.58, 7.496, 2.175], [4.133, 5.435, 10.413], [8.823, 1.877, 6.766], [5.814, 10.73, 9.203], [9.868, 7.738, 9.662], [9.81, 4.807, 4.539], [0.757, 10.425, 1.142], [5.828, 4.306, 4.862], [8.101, 10.498, 0.587], [0.222, 10.656, 8.913], [5.477, 1.604, 6.571], [4.396, 2.804, 2.117], [4.473, 7.28, 5.875], [1.806, 8.444, 4.163], [2.655, 5.465, 2.974], [6.575, 7.535, 9.896]], "La": [[7.688, 4.725, 1.846], [8.642, 5.098, 7.649]], "O": [[6.819, 6.689, 0.853], [4.659, 0.899, 2.727], [1.496, 7.205, 2.575], [7.257, 0.599, 7.492], [8.325, 8.716, 10.508], [4.53, 7.522, 10.28], [10.46, 4.238, 8.994], [9.733, 3.546, 6.109], [4.503, 9.09, 2.642], [9.817, 9.281, 8.022], [2.545, 9.503, 0.803], [6.294, 3.118, 3.089], [9.38, 6.466, 5.77], [3.924, 4.034, 3.898], [0.749, 4.826, 3.529], [3.952, 6.091, 1.547], [1.293, 7.418, 5.925], [10.527, 8.558, 4.172], [5.934, 6.074, 3.482], [8.105, 3.53, 0.021], [3.818, 1.064, 5.401], [2.45, 3.673, 1.869], [3.537, 7.266, 7.572], [7.043, 2.642, 5.662], [6.457, 0.255, 5.003], [7.871, 0.316, 2.472], [10.434, 6.447, 0.292], [0.076, 1.098, 2.317], [10.722, 6.855, 7.991], [2.806, 3.861, 9.826], [5.277, 3.868, 0.605], [1.619, 10.155, 3.117], [6.081, 9.63, 0.235], [7.337, 8.342, 3.046], [7.055, 1.058, 10.347], [5.88, 8.509, 5.262], [7.778, 4.86, 4.625], [1.324, 2.283, 4.402], [9.242, 0.764, 4.951], [1.899, 9.577, 8.297], [5.828, 5.339, 9.371], [9.159, 6.225, 3.059], [3.94, 10.49, 9.735], [6.515, 8.927, 8.359], [10.216, 1.419, 8.086], [3.404, 9.179, 5.294], [3.306, 6.748, 4.381], [3.864, 1.618, 0.534], [0.968, 10.163, 5.872], [1.41, 0.874, 10.287], [5.095, 1.901, 8.684], [5.984, 5.974, 6.097], [2.434, 1.525, 7.574], [10.82, 3.387, 0.6], [8.436, 8.836, 5.573], [1.999, 4.607, 6.604], [9.369, 3.255, 3.192], [0.439, 9.071, 10.34], [2.179, 6.372, 9.671], [7.989, 2.987, 8.326], [4.66, 3.413, 6.312], [9.775, 0.439, 10.565], [4.9, 10.479, 7.209], [9.849, 9.399, 1.807], [8.197, 6.745, 9.024]], "Sc": [[2.692, 2.948, 5.797], [4.746, 10.391, 4.179], [7.742, 1.797, 3.8], [10.395, 7.401, 2.117], [7.538, 6.947, 4.607], [8.725, 9.65, 3.606], [4.275, 10.481, 1.087], [6.476, 3.168, 9.813], [0.459, 0.544, 4.321], [2.768, 8.572, 9.898], [0.805, 4.846, 10.351], [9.594, 2.607, 9.902]]}}, "structure_relaxed_by_dft": {"cubic_cell_side_angstrom": 10.836, "positions_angstrom": {"Hf": [[3.14, 1.816, 9.562], [2.835, 10.391, 6.809], [0.485, 3.016, 2.546], [10.32, 8.255, 6.335], [6.88, 9.693, 6.427], [1.765, 6.213, 7.599], [5.485, 7.414, 2.193], [4.251, 5.424, 10.318], [8.824, 1.926, 6.832], [5.88, 10.77, 9.12], [9.92, 7.656, 9.664], [9.796, 4.861, 4.674], [0.84, 10.401, 1.182], [5.77, 4.272, 4.782], [8.202, 10.548, 0.586], [0.227, 10.666, 8.983], [5.435, 1.571, 6.483], [4.392, 2.879, 2.05], [4.404, 7.222, 5.856], [1.766, 8.385, 4.177], [2.597, 5.476, 2.909], [6.704, 7.775, 9.976]], "La": [[7.718, 4.728, 1.831], [7.823, 5.114, 7.5]], "O": [[6.72, 6.671, 0.83], [4.236, 0.97, 2.646], [1.414, 7.198, 2.556], [7.234, 0.625, 7.407], [8.454, 8.727, 10.59], [4.656, 7.494, 10.097], [10.685, 4.25, 9.072], [9.61, 3.653, 6.241], [4.664, 9.172, 2.565], [9.843, 9.325, 8.064], [2.643, 9.47, 0.784], [6.275, 3.045, 3.062], [9.268, 6.515, 5.866], [3.972, 4.144, 3.72], [0.746, 4.814, 3.617], [3.888, 6.182, 1.478], [1.249, 7.306, 5.875], [10.501, 8.563, 4.162], [5.961, 6.055, 3.509], [8.059, 3.488, 0.061], [3.665, 0.99, 5.432], [2.392, 3.658, 1.817], [3.435, 7.359, 7.54], [7.015, 2.653, 5.669], [6.31, 0.234, 4.917], [7.873, 0.384, 2.454], [10.444, 6.429, 0.338], [0.129, 1.083, 2.372], [10.781, 6.96, 7.99], [2.935, 3.809, 9.875], [5.355, 4.077, 0.697], [1.688, 10.12, 3.147], [6.168, 9.666, 0.146], [7.384, 8.338, 3.0], [7.2, 1.026, 10.23], [5.959, 8.302, 5.335], [7.739, 4.893, 4.734], [1.232, 2.268, 4.508], [9.232, 0.798, 4.987], [1.881, 9.57, 8.361], [5.789, 4.94, 9.138], [9.149, 6.212, 3.125], [3.984, 10.485, 9.681], [6.634, 8.991, 8.319], [10.233, 1.441, 8.125], [3.425, 9.124, 5.265], [3.332, 6.793, 4.243], [4.445, 1.714, 0.291], [0.99, 10.048, 5.872], [1.559, 0.866, 10.417], [5.12, 1.868, 8.544], [5.765, 5.788, 6.195], [2.404, 1.439, 7.642], [10.716, 3.431, 0.713], [8.467, 8.916, 5.552], [2.046, 4.594, 6.617], [9.341, 3.28, 3.305], [0.442, 9.051, 10.402], [2.247, 6.342, 9.678], [7.983, 3.01, 8.377], [4.55, 3.317, 6.137], [9.884, 0.492, 10.618], [4.904, 10.415, 7.164], [9.87, 9.474, 1.846], [8.17, 6.735, 9.049]], "Sc": [[2.549, 2.823, 5.955], [4.544, 10.481, 4.078], [7.81, 1.848, 3.819], [10.319, 7.434, 2.128], [7.595, 7.0, 4.541], [8.711, 9.69, 3.589], [4.345, 10.506, 0.995], [6.392, 3.043, 9.921], [0.463, 0.491, 4.348], [2.815, 8.519, 9.87], [0.925, 4.798, 10.491], [9.623, 2.736, 9.876]]}}, "run_times": ["melt and quench on the learned potential PET-MAD-S 1.6 (with VASP's single points, to correct its pressure), 6 runs (96 to 104 atoms): 6,813 to 11,972 s each on 4 vCPUs (AMD EPYC).", "r²SCAN+rVV10 relaxation in VASP, 6 runs (96 to 104 atoms): 769 to 1,343 s each on 16 vCPUs (AMD EPYC, Intel Xeon).", "r²SCAN response to a field in VASP, 4 runs (99 to 104 atoms): 1,399 to 4,602 s each on 16 vCPUs (AMD EPYC, Intel Xeon).", "r²SCAN+rVV10 force constants in VASP, 4 runs (99 to 104 atoms): 1,242 to 1,693 s each on 16 vCPUs (AMD EPYC).", "r²SCAN+rVV10 elastic constants in VASP, 5 runs (96 to 104 atoms): 1,011 to 1,949 s each on 16 vCPUs (AMD EPYC, Intel Xeon).", "HSE06 levels in VASP, 4 runs (99 to 104 atoms): 434 to 542 s each on 16 vCPUs (AMD EPYC).", "r²SCAN optical spectrum in VASP, 4 runs (99 to 104 atoms): 673 to 1,267 s each on 16 vCPUs (AMD EPYC, Intel Xeon).", "r²SCAN+rVV10 elastic constants in VASP, with no result: 2,021 s on 16 vCPUs (AMD EPYC)."]}